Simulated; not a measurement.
{"formula": "Mg2CoH5", "space_group": "P4/nmm", "property": "phonon spectrum", "method": {"name": "harmonic phonons by finite displacements in r²SCAN", "program": "The DFT code for the forces and phonopy 4.13 for the interpolation, with our own scripts for the force constants and sums", "known_error": "In our tests of r²SCAN on insulators without moments, the highest optical frequency at Γ, without any longitudinal shift, was typically 1.3% from the measured one (91 crystals) and the entropy at 298 K 1.2% (62), with nine in ten within about 6 and 4%, but one soft polar mode was 30% too low."}, "notes": ["The force constants are from frozen waves at 6 distinct wavevectors, on a superlattice that is at least 8 Å across.", "The LO–TO splitting is from Born charges and ε∞ found by perturbation theory with r²SCAN.", "On a superlattice under 10 Å across the displacements may be off by 5% or more, since it has few of the long waves on which they rest.", "The sums over the modes are given whether or not the crystal survives to each temperature, and leave out anharmonicity and thermal expansion.", "An instability between the calculated wavevectors could be missed, as could a weak one to a uniform strain.", "The Debye temperature is that of a Debye spectrum with the same mean frequency, and can lie far from the usual one, which rests on the sound waves.", "The dispersion's lines are in the reciprocal axes of the conventional cell, and run from Γ up to the wave that doubles the primitive cell. A point with * is interpolated, which is least sure for the lowest branches, and can make a real mode imaginary. At ζ = 0 the longitudinal modes have their shift for that direction. On a superlattice under 10 Å across, a low mode with * can be off by half or more, as one was in our test of HfVGe."], "caution": "The crystal's structure or ground state is in some doubt; see the notes after the results.", "structure": {"origin_choice": 2, "cell": {"a": 4.415, "c": 6.542}, "sites": [["Mg", "2a", 0.75, 0.25, 0], ["Mg", "2b", 0.75, 0.25, 0.5], ["Co", "2c", 0.25, 0.25, 0.2422], ["H", "2c", 0.25, 0.25, 0.0062], ["H", "8j", 0.0092, 0.0092, 0.2704]], "relaxed_in": "r²SCAN", "starting_structure": "a calculated one from the Materials Project"}, "values": {"has_imaginary_modes": false, "highest_frequency_cm-1": 2009, "optical_frequencies_at_gamma_cm-1": [154, 159, 159, 161, 161, 207, 207, 207, 225, 242, 242, 244, 258, 258, 354, 368, 380, 413, 413, 533, 537, 537, 569, 762, 778, 867, 867, 889, 889, 953, 953, 956, 956, 1097, 1099, 1771, 1778, 1852, 1852, 1853, 1853, 1947, 1949, 1961, 1971], "frequencies_at_zone_boundary_cm-1": {"Z": [96, 96, 104, 104, 173, 173, 173, 192, 192, 202, 202, 211, 258, 258, 259, 259, 328, 341, 371, 378, 408, 408, 476, 537, 537, 608, 776, 780, 870, 870, 885, 885, 954, 954, 955, 955, 1097, 1097, 1774, 1792, 1847, 1847, 1859, 1859, 1945, 1951, 1965, 1968], "X": [138, 138, 143, 143, 201, 201, 206, 206, 207, 207, 223, 223, 225, 225, 262, 262, 310, 310, 455, 455, 484, 484, 518, 518, 566, 566, 765, 765, 878, 878, 878, 878, 907, 907, 972, 972, 1075, 1075, 1770, 1770, 1810, 1810, 1905, 1905, 1943, 1943, 1979, 1979], "R": [139, 139, 141, 141, 195, 195, 213, 213, 216, 216, 222, 222, 232, 232, 261, 261, 292, 292, 449, 449, 490, 490, 518, 518, 573, 573, 767, 767, 875, 875, 877, 877, 907, 907, 970, 970, 1074, 1074, 1765, 1765, 1811, 1811, 1902, 1902, 1943, 1943, 1979, 1979], "M": [141, 141, 157, 157, 167, 167, 183, 183, 203, 203, 250, 250, 252, 252, 261, 261, 353, 353, 400, 400, 533, 533, 574, 574, 626, 626, 761, 761, 870, 870, 883, 883, 922, 922, 922, 922, 1050, 1050, 1770, 1770, 1854, 1854, 1854, 1854, 1914, 1914, 2009, 2009], "A": [141, 141, 167, 167, 190, 190, 196, 196, 211, 211, 225, 225, 236, 236, 278, 278, 336, 336, 413, 413, 526, 526, 575, 575, 626, 626, 765, 765, 871, 871, 881, 881, 922, 922, 922, 922, 1050, 1050, 1773, 1773, 1848, 1848, 1860, 1860, 1914, 1914, 2008, 2008]}, "dispersion_cm-1": {"(ζ, 0, 0)": {"ζ = 0": [0, 0, 0, 154, 159, 159, 161, 161, 207, 207, 225, 242, 242, 245, 258, 258, 323, 354, 368, 380, 413, 413, 533, 537, 537, 569, 762, 778, 867, 874, 889, 889, 953, 954, 956, 956, 1097, 1099, 1771, 1778, 1852, 1853, 1853, 1882, 1947, 1949, 1961, 1971], "ζ = 1/4*": [79, 85, 130, 155, 162, 174, 179, 198, 205, 210, 228, 233, 233, 238, 247, 270, 321, 331, 418, 432, 443, 455, 505, 525, 544, 575, 762, 773, 870, 874, 885, 885, 932, 935, 962, 963, 1087, 1088, 1770, 1775, 1829, 1829, 1873, 1895, 1953, 1962, 1965, 1967], "ζ = 1/2": [138, 138, 143, 143, 201, 201, 206, 206, 207, 207, 223, 223, 225, 225, 262, 262, 310, 310, 455, 455, 484, 484, 518, 518, 566, 566, 765, 765, 878, 878, 878, 878, 907, 907, 972, 972, 1075, 1075, 1770, 1770, 1810, 1810, 1905, 1905, 1943, 1943, 1979, 1979]}, "(ζ, ζ, 0)": {"ζ = 0": [0, 0, 0, 154, 159, 159, 161, 161, 207, 207, 225, 242, 242, 245, 258, 258, 323, 354, 368, 380, 413, 413, 533, 537, 537, 569, 762, 778, 867, 874, 889, 889, 953, 954, 956, 956, 1097, 1099, 1771, 1778, 1852, 1853, 1853, 1882, 1947, 1949, 1961, 1971], "ζ = 1/4*": [104, 111, 155, 157, 180, 187, 189, 194, 203, 214, 215, 221, 223, 241, 252, 293, 322, 329, 402, 469, 470, 503, 512, 537, 554, 576, 761, 770, 869, 878, 879, 886, 938, 939, 942, 944, 1076, 1077, 1769, 1772, 1843, 1853, 1853, 1854, 1944, 1949, 1984, 1991], "ζ = 1/2": [141, 141, 157, 157, 167, 167, 183, 183, 203, 203, 250, 250, 252, 252, 261, 261, 353, 353, 400, 400, 533, 533, 574, 574, 626, 626, 761, 761, 870, 870, 883, 883, 922, 922, 922, 922, 1050, 1050, 1770, 1770, 1854, 1854, 1854, 1854, 1914, 1914, 2009, 2009]}, "(0, 0, ζ)": {"ζ = 0": [0, 0, 0, 154, 159, 159, 161, 161, 207, 207, 225, 242, 242, 245, 258, 258, 317, 354, 368, 380, 413, 413, 533, 537, 537, 569, 762, 789, 867, 867, 889, 889, 953, 953, 956, 956, 1097, 1099, 1778, 1792, 1852, 1852, 1853, 1853, 1947, 1949, 1961, 1971], "ζ = 1/4*": [54, 54, 93, 135, 135, 163, 181, 181, 205, 205, 219, 226, 250, 250, 258, 258, 321, 349, 369, 379, 411, 411, 499, 537, 537, 595, 767, 786, 868, 868, 887, 887, 954, 954, 956, 956, 1097, 1098, 1776, 1792, 1849, 1849, 1857, 1857, 1946, 1950, 1962, 1970], "ζ = 1/2": [96, 96, 104, 104, 173, 173, 173, 192, 192, 202, 202, 211, 258, 258, 259, 259, 328, 341, 371, 378, 408, 408, 476, 537, 537, 608, 776, 780, 870, 870, 885, 885, 954, 954, 955, 955, 1097, 1097, 1774, 1792, 1847, 1847, 1859, 1859, 1945, 1951, 1965, 1968]}}, "density_of_states": {"bin_width_cm-1": 200, "percent_of_modes": [16, 22, 16, 5, 17, 4, 0, 0, 4, 16, 1]}, "mean_frequency_cm-1": 783, "mean_frequency_by_element_cm-1": {"Mg": 227, "Co": 244, "H": 1113}, "debye_temperature_of_the_mean_frequency_K": 1502, "widest_gap_cm-1": 666, "branch_groups": [{"branches": 18, "range_cm-1": [0, 354], "kinetic_energy_percent": {"Mg": 65, "Co": 32}}, {"branches": 8, "range_cm-1": [368, 626], "kinetic_energy_percent": {"H": 97}}, {"branches": 2, "range_cm-1": [761, 789], "kinetic_energy_percent": {"H": 96}}, {"branches": 4, "range_cm-1": [867, 889], "kinetic_energy_percent": {"H": 99}}, {"branches": 4, "range_cm-1": [907, 972], "kinetic_energy_percent": {"H": 98}}, {"branches": 2, "range_cm-1": [1050, 1099], "kinetic_energy_percent": {"H": 100}}, {"branches": 2, "range_cm-1": [1765, 1792], "kinetic_energy_percent": {"H": 99}}, {"branches": 4, "range_cm-1": [1810, 1907], "kinetic_energy_percent": {"H": 98}}, {"branches": 4, "range_cm-1": [1914, 2009], "kinetic_energy_percent": {"H": 100}}], "zero_point_energy_meV_per_atom": 145.6, "vibrational_free_energy_meV_per_atom": {"50 K": 146, "100 K": 145, "200 K": 140, "298 K": 130, "600 K": 75, "1000 K": -41}, "vibrational_entropy_J_per_K_mol_atoms": {"50 K": 0.4, "100 K": 2.4, "200 K": 7.4, "298 K": 11.8, "600 K": 22.7, "1000 K": 32.9}, "isochoric_heat_capacity_J_per_K_mol_atoms": {"50 K": 1.2, "100 K": 4.9, "200 K": 9.7, "298 K": 12.7, "600 K": 18.3, "1000 K": 21.6}, "isochoric_specific_heat_at_298_K_J_per_g_K": 0.906, "mean_on_site_force_constant_N_per_m": {"Mg": 83, "Co": 443, "H": 93}, "rms_displacement_along_one_axis_at_298_K_Å": {"Mg": 0.093, "Co": 0.068, "H": 0.16}, "rms_displacement_along_one_axis_at_0_K_Å": {"Mg": 0.058, "Co": 0.04, "H": 0.143}, "rms_displacement_by_axis_at_298_K_Å": {"Mg": {"c": 0.095, "perpendicular to c": 0.092}, "Co": {"c": 0.069, "perpendicular to c": 0.068}, "H": {"c": 0.181, "perpendicular to c": 0.149}}}, "ground_state": {"method": "r²SCAN", "program": "dft", "energy_above_hull_meV_per_atom": 0, "magnetic_order": "none"}, "notes_on_the_results": {"notes": ["The optical frequencies at Γ are without the shift of the longitudinal modes, which takes none above the highest.", "The zone's boundary is listed only where a wave doubles the cell. The softest mode there has 50% of its kinetic energy on Co and 46% on Mg, and moves the atoms mostly perpendicular to c. Mg moves furthest.", "The remaining notes are on the crystal's structure and ground state.", "In r²SCAN, a gap as narrow as this crystal's is often half the real one, or less."]}, "run_times": {"this_property": ["r²SCAN single point (16 atoms, 512 k-points): 16 s on 4 vCPUs (AMD EPYC).", "r²SCAN single point, 39 runs: from 17 s (16 atoms, 512 k-points) to 40 s (32 atoms, 256 k-points) on 16 vCPUs, summing to 19 min.", "r²SCAN DFPT permittivity and Born charges with their ground state (16 atoms, 108 k-points, further k-points of its own for the field's response): 11 s on 16 vCPUs (AMD EPYC).", "phonopy, phonon spectrum and thermal properties from given force constants (16 atoms): 3 s on 4 vCPUs (AMD EPYC).", "phonopy, phonon density of states from given force constants (16 atoms): 2 s on 4 vCPUs (AMD EPYC).", "phonopy, phonon dispersion from given force constants (16 atoms): 2 s on 4 vCPUs (AMD EPYC).", "Together these used 5.2 vCPU-hours."]}}